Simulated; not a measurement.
{"formula": "ScAuAl", "space_group": "P-62m", "property": "orbital make-up of the electronic states", "method": {"name": "r²SCAN, with Löwdin's projections of the states", "program": "our DFT code", "known_error": "In our tests on 61 crystals, our DFT code and VASP agreed within 0.05 eV on a centre and 1 point on a share nine times in ten, but another choice of orbitals often changes a share by 10 to 60% of itself, and typically moves a centre by 0.1 eV, or by 0.3 for an early metal's d and 0.7 for a metal's p."}, "notes": ["Our DFT code projects the states on free atoms' orbitals, made orthogonal by Löwdin's method, and our own script averages over energy, so counts and shares are approximate.", "A shell's centre is the mean energy of the middle 80% of its filled states, over all its element's atoms, and its marks are the means around their 10% and 90% points. Its count includes its share of the bonds, so a formally empty shell has one too.", "Energies are from the Fermi level, and states are counted down to −12 eV, or −17 for Sc 3d and Al 3p. A shell may have gaps between its marks, so its centre is a mean and needn't be a level. Weight in a distant band can pull a mark far out, and the centre too.", "Densities of states are of both spins, and are converged to about 5%, except beside narrow peaks and in dips. Those at the Fermi level are averaged over about 0.1 eV, so beside a steep edge they take in its tail.", "The rest of the states lies in shells that aren't named, such as most elements' outer s, or in no orbital, as between the atoms. Most metals' empty p shells aren't projected on, so their neighbours' counts and shares take in part of that weight.", "The d shell of Sc is wide enough to take in part of the neighbours' states, so its weight in the filled states and at the Fermi level can be too high.", "These states are calculated without spin–orbit coupling, which would split Au 5d."], "values": {"filled_shells": {"Sc 3d": {"electrons_per_atom": 1.8, "centre_eV": -2.14, "lower_mark_eV": -6.0, "upper_mark_eV": -0.3}, "Au 5d": {"electrons_per_atom": 9.5, "centre_eV": -5.68, "lower_mark_eV": -6.6, "upper_mark_eV": -4.7}, "Al 3p": {"electrons_per_atom": 2.6, "centre_eV": -3.1, "lower_mark_eV": -7.0, "upper_mark_eV": -0.5}}, "states_at_the_fermi_level_per_eV_per_atom": 0.4, "mean_states_per_eV_per_atom_in_ranges_from_the_fermi_level": {"−1.5 to 0 eV": 0.54, "−0.3 to 0 eV": 0.49, "0 to 0.3 eV": 0.39, "0 to 1.5 eV": 0.61}, "shares_at_the_fermi_level_percent": {"Sc 3d": 50, "Al 3p": 27, "Au 5d": 5, "the rest": 17}, "states_at_the_fermi_level_per_eV_per_atom_of_its_element": {"Sc 3d": 0.6, "Au 5d": 0.062, "Al 3p": 0.33}}, "structure": {"cell": {"a": 7.081, "c": 3.824}, "sites": [["Sc", "3f", 0.41, 0, 0], ["Au", "1a", 0, 0, 0], ["Au", "2d", "1/3", "2/3", 0.5], ["Al", "3g", 0.747, 0, 0.5]], "relaxed_in": "r²SCAN", "starting_structure": "a calculated one from the Open Quantum Materials Database"}, "ground_state": {"method": "r²SCAN", "program": "our DFT code", "energy_above_hull_meV_per_atom": 0, "magnetic_order": "none"}, "notes_on_the_results": {"notes": ["Within 1.5 eV of the Fermi level the density of states, per eV and atom and averaged over about 0.1 eV, is highest (1.14) at +1.25 eV. Within 1.5 eV of the Fermi level it is lowest (0.32) at −1.40 eV."]}, "run_times": {"this_property": ["Our DFT code, r²SCAN single point with density of states (9 atoms, 324 k-points, 2,057-point k-mesh for the density of states): 20 s on 16 vCPUs (AMD EPYC)."]}}